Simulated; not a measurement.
{"formula": "CrNi2Pd9", "space_group": "P4/mmm", "property": "altermagnetism and spin splitting", "method": {"name": "r²SCAN", "program": "dft", "known_error": "Its classing of a given order agreed with a second analysis for all 137 antiferromagnets in our tests, so it is as sure as the calculated order and structure."}, "notes": ["In the calculated order, spins are opposed in all of the Ni–Ni pairs at 3.78 Å and in all of the Cr–Cr pairs at 3.85 Å. The real crystal's pattern can be another.", "The remaining notes are on the crystal's structure and ground state.", "r²SCAN puts the magnetic metals Cr, Fe and Co too low in energy beside many of their compounds, so one that has been made can seem unstable, most of all where that element is among its competing phases.", "r²SCAN can give a metal moments that are too large, or that the real one lacks, and can choose the wrong order."], "values": {"is_altermagnet": false, "largest_spin_moment_within_a_sphere_μB": 3.33}, "structure": {"cell": {"a": 3.852, "c": 11.524}, "sites": [["Cr", "1a", 0, 0, 0], ["Ni", "2g", 0, 0, 0.336], ["Pd", "1c", 0.5, 0.5, 0], ["Pd", "2e", 0, 0.5, 0.5], ["Pd", "2h", 0.5, 0.5, 0.3351], ["Pd", "4i", 0, 0.5, 0.17]], "relaxed_in": "r²SCAN", "starting_structure": "a calculated one from the Alexandria database"}, "ground_state": {"method": "r²SCAN", "program": "dft", "energy_above_hull_meV_per_atom": 45, "magnetic_order": "antiferromagnetic"}, "notes_on_the_results": {"notes": ["It isn't an altermagnet, since a translation takes one spin's atoms to the other's, which makes the two spins' bands the same at every k-point. None of the orders that were searched is one."]}}